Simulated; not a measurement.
{"formula": "BaBiBS4", "space_group": "C2/m", "property": "phonon spectrum", "method": {"name": "harmonic phonons by finite displacements in r²SCAN", "program": "Our DFT code for the forces and phonopy 4.13 for the interpolation, with our own scripts for the force constants and sums", "known_error": "In our tests of r²SCAN, 11 of 136 crystals with a measured structure had an imaginary mode, and in 7 crystals whose lowest mode was at 20i to 73i cm⁻¹, VASP's lay within 9 cm⁻¹ of it."}, "notes": ["The force constants are from frozen waves at 6 distinct wavevectors, on a superlattice that is at least 12 Å across.", "The LO–TO splitting is from Born charges and ε∞ found by perturbation theory in our DFT code with r²SCAN.", "The optical frequencies at Γ are without the shift of the longitudinal modes.", "The zone's boundary is listed only where a wave doubles the cell.", "The dispersion's lines are in the reciprocal axes of the conventional cell, and run from Γ up to the wave that doubles the primitive cell. A point with * is interpolated, which is least sure for the lowest branches, and can make a real mode imaginary. At ζ = 0 the longitudinal modes have their shift for that direction.", "A negative frequency is an imaginary one.", "Wavevectors q are in the reciprocal axes of the conventional cell.", "The vibrations are calculated without spin–orbit coupling, which can shift them with such heavy atoms.", "The remaining notes are on the crystal's structure and ground state.", "Without spin–orbit coupling, the gap in r²SCAN of a compound of Pb, Bi or Po can be far wider than the real one, as it is in PbTe and Bi₂Te₃.", "With spin–orbit coupling a gap in r²SCAN is usually too narrow, so it needn't be nearer the real one than the gap without."], "caution": "Some of these results are doubtful; see the notes after them.", "structure": {"cell": {"a": 15.173, "b": 6.269, "c": 7.676, "beta": 101.29}, "sites": [["Ba", "4i", 0.1805, 0, 0.1905], ["Bi", "4i", 0.4515, 0, 0.2419], ["B", "4i", 0.1041, 0, 0.656], ["S", "4i", 0.0348, 0, 0.82], ["S", "4i", 0.3397, 0, 0.9546], ["S", "8j", 0.1395, 0.2477, 0.5708]], "relaxed_in": "r²SCAN", "starting_structure": "a measured one from the Crystallography Open Database"}, "values": {"has_imaginary_modes": true, "most_imaginary_frequency_cm-1": -34, "most_imaginary_at": "q = (1, 0, 1/2)", "highest_frequency_cm-1": 919, "optical_frequencies_at_gamma_cm-1": [-24, 4, 44, 51, 57, 60, 62, 64, 79, 86, 95, 107, 109, 123, 125, 132, 138, 144, 161, 168, 169, 174, 176, 204, 204, 271, 272, 301, 303, 329, 332, 433, 443, 472, 479, 865, 866, 905, 907], "highest_longitudinal_frequency_at_gamma_cm-1": 916, "frequencies_at_zone_boundary_cm-1": {"q = (1, 0, 1/2)": [-34, -21, 22, 37, 40, 54, 54, 57, 61, 62, 63, 64, 91, 104, 106, 114, 121, 126, 132, 139, 149, 157, 168, 168, 174, 188, 200, 209, 270, 273, 304, 309, 330, 332, 433, 443, 472, 478, 863, 869, 902, 919], "q = (1, 0, 0)": [-28, -10, 29, 32, 36, 38, 49, 62, 62, 64, 71, 73, 80, 100, 100, 106, 123, 126, 141, 146, 156, 163, 166, 175, 176, 177, 200, 209, 266, 276, 302, 306, 333, 333, 433, 442, 472, 478, 862, 871, 909, 909], "q = (0, 0, 1/2)": [-20, -18, 24, 38, 40, 40, 53, 54, 60, 61, 66, 71, 91, 91, 106, 108, 124, 124, 137, 151, 153, 159, 167, 169, 174, 176, 204, 206, 268, 275, 306, 318, 330, 333, 433, 442, 472, 479, 864, 868, 903, 913], "q = (1/2, 1/2, 0)": [38, 45, 49, 57, 58, 58, 66, 66, 72, 73, 81, 83, 97, 99, 104, 111, 112, 122, 138, 141, 151, 152, 159, 169, 188, 189, 226, 232, 293, 295, 305, 310, 320, 320, 426, 436, 458, 466, 874, 886, 902, 903], "q = (1/2, 1/2, 1/2)": [41, 49, 50, 51, 54, 56, 64, 69, 74, 81, 84, 87, 94, 95, 102, 109, 115, 119, 138, 146, 147, 156, 156, 166, 186, 187, 226, 231, 294, 294, 306, 308, 319, 320, 426, 436, 459, 465, 874, 880, 896, 911]}, "dispersion_cm-1": {"(ζ, 0, 0)": {"ζ = 0": [-24, 0, 0, 0, 4, 44, 51, 57, 60, 62, 64, 79, 86, 101, 107, 109, 123, 125, 133, 144, 161, 166, 168, 174, 176, 179, 204, 205, 271, 272, 303, 305, 332, 333, 433, 443, 472, 479, 865, 866, 905, 910], "ζ = 1/2*": [-27, -6, 17, 21, 28, 43, 50, 56, 62, 63, 65, 79, 81, 101, 105, 106, 123, 125, 137, 145, 160, 164, 167, 174, 176, 178, 201, 208, 268, 275, 302, 306, 332, 333, 433, 443, 472, 478, 863, 869, 907, 910], "ζ = 1": [-28, -10, 29, 32, 36, 38, 49, 62, 62, 64, 71, 73, 80, 100, 100, 106, 123, 126, 141, 146, 156, 163, 166, 175, 176, 177, 200, 209, 266, 276, 302, 306, 333, 333, 433, 442, 472, 478, 862, 871, 909, 909]}, "(0, ζ, 0)": {"ζ = 0": [-24, 0, 0, 0, 44, 49, 51, 57, 60, 62, 79, 86, 95, 107, 109, 114, 123, 132, 138, 140, 144, 161, 169, 174, 175, 176, 204, 220, 272, 286, 301, 303, 329, 332, 433, 443, 472, 479, 866, 889, 905, 907], "ζ = 1/2*": [40, 44, 46, 54, 59, 60, 64, 67, 70, 77, 78, 90, 93, 98, 106, 111, 113, 121, 137, 142, 149, 156, 156, 168, 188, 189, 226, 232, 293, 295, 304, 311, 320, 320, 426, 436, 458, 466, 874, 887, 902, 903], "ζ = 1": [-28, -10, 29, 32, 36, 38, 49, 62, 62, 64, 71, 73, 80, 100, 100, 106, 123, 126, 141, 146, 156, 163, 166, 175, 176, 177, 200, 209, 266, 276, 302, 306, 333, 333, 433, 442, 472, 478, 862, 871, 909, 909]}, "(0, 0, ζ)": {"ζ = 0": [-24, 0, 0, 0, 4, 44, 51, 57, 60, 62, 64, 79, 86, 95, 109, 119, 123, 125, 137, 144, 151, 161, 168, 172, 174, 176, 204, 205, 271, 272, 303, 323, 329, 332, 433, 443, 472, 479, 865, 866, 905, 912], "ζ = 1/4*": [-23, -11, 17, 21, 31, 42, 48, 57, 60, 61, 66, 77, 87, 94, 106, 115, 123, 124, 138, 146, 153, 160, 167, 170, 174, 177, 204, 205, 269, 274, 304, 320, 330, 333, 433, 443, 472, 479, 865, 867, 904, 913], "ζ = 1/2": [-20, -18, 24, 38, 40, 40, 53, 54, 60, 61, 66, 71, 91, 91, 106, 108, 124, 124, 137, 151, 153, 159, 167, 169, 174, 176, 204, 206, 268, 275, 306, 318, 330, 333, 433, 442, 472, 479, 864, 868, 903, 913]}}, "density_of_states": {"bin_width_cm-1": 50, "percent_of_modes": [10, 22, 15, 14, 5, 5, 10, 0, 5, 5, 0, 0, 0, 0, 0, 0, 0, 6, 4], "percent_imaginary": 0.8}, "mean_frequency_cm-1": null, "zero_point_energy_meV_per_atom": null, "vibrational_entropy_J_per_K_mol_atoms": null, "isochoric_heat_capacity_J_per_K_mol_atoms": null}, "ground_state": {"method": "r²SCAN", "program": "our DFT code", "energy_above_hull_meV_per_atom": 0, "magnetic_order": "none"}, "notes_on_the_results": {"notes": ["There are imaginary modes at 4 of the 6 wavevectors that were calculated. The lowest calculated mode is 34i cm⁻¹ at q = (1, 0, 1/2). It has 52% of its kinetic energy on S, 25% on Bi and 21% on Ba, and moves the atoms mostly along b. S moves furthest. So the crystal would distort at 0 K, unless zero-point motion prevents it. Heat can make such a structure stable, which harmonic phonons can't show.", "The sums over the modes don't count as values, since they need every mode to be real. With every imaginary mode, which is 0.8% of all, taken as a real one of the same size, the sums over the zone give a mean frequency of 243 cm⁻¹, a zero-point energy of 45.3 meV per atom, and at 298 K an entropy of 34.0 and a heat capacity of 21.4 J/(K·mol of atoms). The lowest gap in the spectrum runs from 189 to 200 cm⁻¹."]}, "run_times": {"this_property": ["Our DFT code, r²SCAN single point (14 atoms, 72 k-points): 18 s on 4 vCPUs (AMD EPYC).", "Our DFT code, r²SCAN single point, 107 runs: from 8 s (14 atoms, 72 k-points) to 29 s (28 atoms, 36 k-points) on 16 vCPUs, summing to 34 min.", "Our DFT code, r²SCAN DFPT permittivity and Born charges with their ground state (14 atoms, 48 k-points, further k-points of its own for the field's response): 34 s on 16 vCPUs (AMD EPYC).", "phonopy, phonon spectrum and thermal properties from given force constants (14 atoms): 4 s on 4 vCPUs (AMD EPYC).", "phonopy, phonon density of states from given force constants (14 atoms): 2 s on 4 vCPUs (AMD EPYC).", "phonopy, phonon dispersion from given force constants (14 atoms): 2 s on 4 vCPUs (AMD EPYC).", "Together these used 9.3 vCPU-hours."]}}